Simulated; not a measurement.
{"formula": "SrMgAu2Zn2", "space_group": "P-3m1", "property": "optical response and colour of a metal", "method": {"name": "r²SCAN", "program": "dft", "known_error": "In our tests on 21 metals, its reflectance near 633 nm missed the measured one by 4 percentage points in the median, but by 19 to 28 in copper, TiN and AuAl₂, and in an earlier test by 38 in VN."}, "notes": ["The spectrum is that of independent particles, without local fields or spin–orbit coupling. The free electrons' damping isn't calculated, but taken as 0.1 eV. The transitions between bands are smeared by 0.1 eV, and their lifetimes, which would smooth peaks and dips, are left out.", "A reflectance is a flat surface's at normal incidence, and the colour is that of its mirror reflection in daylight. They and ε are means over polarisations. The film is free-standing and has that mean ε, and the sunlight is AM1.5G. The sphere is far smaller than the wavelength, and a value for a range is a mean over photon energy. The dip is the lowest clear local minimum from 390 to 750 nm, and its place is only rough.", "r²SCAN puts the filled d bands of Au too high, so any transitions from them begin too low, in a true metal by some tenths of an eV.", "The lowest plasmon is taken as the first energy at which ε₁ rises through zero with an ε₂ under 2, or under 5 if that zero is sharp. The strongest peak of energy loss can lie far higher. Over 8 eV ε₁ often grazes zero, so the plasmon can be many eV wide, and another zero could have counted. Its energy hasn't been tested against measurement."], "values": {"unscreened_plasma_energy_of_free_electrons_eV": 6.05, "least_unscreened_plasma_energy_over_polarisations_eV": 3.91, "polarisation_of_plasmon_and_onset": "across c", "lowest_plasmon_eV": 8.24, "interband_onset_eV": null, "reflectance_percent": {"450 nm": 42, "550 nm": 67, "633 nm": 65, "650 nm": 68}, "permittivity_at_633_nm": {"ε1": -8.5, "ε2": 13}, "dip_in_reflectance": {"wavelength_nm": 460, "reflectance_percent": 39}, "interband_ε2": {"0.5 eV": 47, "0.75 eV": 18, "1 eV": 15, "1.25 eV": 19, "1.5 eV": 18, "2 eV": 13, "3 eV": 12, "5 eV": 4.0}, "plasmonic_quality_−ε1/ε2_at_633_nm": 0.67, "colour_CIELAB": {"L*": 84, "a*": -5, "b*": 19, "C*": 20}, "sunlight_absorbed_by_an_opaque_piece_percent": 33, "daylight_through_a_10_nm_film_percent": 38, "width_of_hyperbolic_range_eV": 0.16, "absorption_of_a_small_sphere_in_water_um2_per_um3": {"400 to 700 nm": 23, "700 to 1350 nm": 3.9}, "mean_interband_ε2_from_800_to_2500_nm": 20}, "structure": {"cell": {"a": 4.485, "c": 7.256}, "sites": [["Sr", "1a", 0, 0, 0], ["Mg", "1b", 0, 0, 0.5], ["Au", "2d", "1/3", "2/3", 0.3045], ["Zn", "2d", "1/3", "2/3", 0.687]], "relaxed_in": "r²SCAN", "starting_structure": "a calculated one from the Alexandria database"}, "ground_state": {"method": "r²SCAN", "program": "dft", "energy_above_hull_meV_per_atom": 0, "magnetic_order": "none"}, "notes_on_the_results": {"notes": ["The free electrons' plasma energy is 6.05 eV (6.9 across c and 3.9 along c). The plasmon is given for light polarised across c, where the crystal conducts best. With the transitions between bands, the lowest plasmon lies at 8.24 eV, where that polarisation's ε₁ rises through zero and ε₂, with the free electrons' part, is 1.5.", "Up to 8 eV, the mean ε₂ of the transitions between bands has a local peak of 12 at 3.0 eV. For light polarised across c, the ε₂ of the transitions between bands is already over 1 at 0.3 eV, the lowest energy that is looked at, so no onset is given. A clear window, in which it stays under 1 just above the plasmon, is looked for only where the plasmon lies under 5 eV.", "At 633 nm, by axis, ε is −11 + 10i across c and −4.0 + 18i along c. Depending on the polarisation, it reflects 69% across c and 56% along c, a contrast of 13 points.", "Between 0.5 and 5 eV, a small sphere of it in water absorbs with its most prominent peak at 2.56 eV, where its cross-section for each volume is 47 μm² per μm³ and ε is −3.9 + 4.6i for the polarisation that absorbs most. By 5 eV that cross-section has risen further, to 100. The sphere's plasmon needs ε₁ near −3.5 and a small ε₂.", "From 1.15 eV to 1.31 eV the crystal is hyperbolic: ε₁ is negative for one polarisation and positive for another, and in both larger in size than ε₂. The loss matters least at 1.20 eV, where ε is −30 + 26i across c and 11 + 11i along c. Its lower end is set by the positive ε₁, and just beyond it ε is 8.7 + 8.9i along c. Its upper end is set by the positive ε₁, and just beyond it ε is 14 + 14i along c."]}, "run_times": {"this_property": ["r²SCAN single point with independent-particle optics (6 atoms, 576 k-points, 42 empty bands, k·p interpolation between the k-points): 20 min on 4 vCPUs (AMD EPYC)."]}}